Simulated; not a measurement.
{"formula": "Nb3Fe3N", "space_group": "Fd-3m", "property": "magnetocrystalline anisotropy and orbital moments", "method": {"name": "r²SCAN with spin–orbit coupling, by second variation with a local stand-in for r²SCAN's exchange–correlation kernel in the spins' response", "program": "dft", "known_error": "We haven't tested its orbital moments against measurements."}, "notes": ["Orbital moments are means over a site's atoms, within atomic spheres, in second variation, and positive where parallel to the atom's spin.", "The finest k-mesh has 125 points, with 203 empty bands and a smearing of 0.1 eV.", "An element's sites are numbered as they come in the structure.", "The remaining notes are on the crystal's structure and ground state.", "r²SCAN can give a metal moments that are too large, or that the real one lacks, and can choose the wrong order."], "values": {"anisotropy_constant_MJ_per_m3": null, "spin_magnetisation_T": 0.87, "orbital_moments_μB": {"spins along a": {"Nb": 0.003, "Fe1": 0.04, "Fe2": 0.043}}}, "structure": {"origin_choice": 2, "cell": {"a": 11.442}, "sites": [["Nb", "48f", 0.4348, 0.125, 0.125], ["Fe", "16c", 0, 0, 0], ["Fe", "32e", 0.2048, 0.2048, 0.2048], ["N", "16d", 0.5, 0.5, 0.5]], "relaxed_in": "r²SCAN", "starting_structure": "a calculated one from the Materials Project"}, "ground_state": {"method": "r²SCAN", "program": "dft", "energy_above_hull_meV_per_atom": 0, "magnetic_order": "ferromagnetic"}, "notes_on_the_results": {"notes": ["Spin–orbit coupling is added to the collinear state by second variation. In r²SCAN the spin moments within atomic spheres are Nb −0.10, Fe1 2.64, Fe2 2.74 μB.", "The crystal and its order are cubic, so to second order in the coupling no direction is favoured. The fourth-order constant that is left isn't calculated. In a metal it is usually some hundredths of a MJ/m³, but can be much more where an atom has a large orbital moment."]}, "run_times": {"this_property": ["r²SCAN single point with force-theorem magnetic anisotropy (28 atoms, 5×5×5 k-mesh, spin-polarised): 52 s on 16 vCPUs (AMD EPYC)."]}}